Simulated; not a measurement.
{"formula": "CaYMn4Ge4", "space_group": "P4/mmm", "property": "altermagnetism and spin splitting", "method": {"name": "r²SCAN", "program": "dft", "known_error": "Its classing of a given order agreed with a second analysis for all 137 antiferromagnets in our tests, so it is as sure as the calculated order and structure."}, "notes": ["In the calculated order, spins are opposed in all of the Mn–Mn pairs at 2.91 Å and in none at 4.12 Å. The real crystal's pattern can be another.", "The remaining notes are on the crystal's structure and ground state.", "r²SCAN can give a metal moments that are too large, or that the real one lacks, and can choose the wrong order.", "r²SCAN's large moments on Mn made several metals' volumes over 5% too large in our tests."], "structure": {"cell": {"a": 4.118, "c": 10.899}, "sites": [["Ca", "1a", 0, 0, 0], ["Y", "1d", 0.5, 0.5, 0.5], ["Mn", "4i", 0, 0.5, 0.2553], ["Ge", "2g", 0, 0, 0.3864], ["Ge", "2h", 0.5, 0.5, 0.1207]], "relaxed_in": "r²SCAN", "starting_structure": "a calculated one, made by putting other elements into a structure from the Materials Project or the Crystallography Open Database and relaxing it with the learned potential PET-OMat"}, "values": {"is_altermagnet": false, "largest_spin_moment_within_a_sphere_μB": 3.57, "best_other_order_less_best_altermagnet_meV_per_magnetic_atom": -46}, "ground_state": {"method": "r²SCAN", "program": "dft", "energy_above_hull_meV_per_atom": 1, "magnetic_order": "antiferromagnetic"}, "notes_on_the_results": {"notes": ["It isn't an altermagnet, since a translation takes one spin's atoms to the other's, which makes the two spins' bands the same at every k-point. Of the orders that were searched, the best altermagnet lies 46 meV per Mn higher. That compares the best order of each sort on the structure and k-points of the search's rougher runs, and so leaves out what each gains by relaxing."]}}